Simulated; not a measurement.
{"formula": "C7H9LiO9S", "space_group": "P-1", "property": "relaxed structure and formation energy", "method": {"name": "r²SCAN+rVV10", "program": "dft", "known_error": "On molecular and organic crystals with hydrogen in our tests, none with a Hubbard U, it put 14 formation energies 0.1 eV per atom below their measured enthalpies, and made volumes 5% too small, on average. Its competing phases and elements may have used any of our builds. Put on one zero, their energies agreed within 0.13 meV per atom in nine of ten, but about one magnetic run in fifty ended in another state."}, "notes": ["The hull is built from a list of measured and predicted phases of these elements, in the same method. Most of those were relaxed by a learned potential and then loosely by DFT, which in a few left the potential's cell as it was.", "The formation energy leaves out zero-point energy, which matters with so much hydrogen.", "The cohesive energy is relative to free atoms, and not to free molecules.", "An organic compound can lie far above the hull and still keep, since its bonds change only over high barriers.", "The groups are judged by their atoms' distances, and leave out bonds to metals.", "A label such as H1 counts that element's sites, in the structure's order.", "The formation energy is relative to bcc Li, H₂ molecules, graphite, O₂ molecules and orthorhombic S₈.", "Our list of phases has no other structure of this formula, so none was compared.", "In a crystal of molecules, the gap in r²SCAN+rVV10 was typically 35 to 45% narrower than by G₀W₀ in our tests."], "values": {"formation_energy_eV_per_atom": -0.876, "energy_above_hull_meV_per_atom": 120, "cohesive_energy_eV_per_atom": 4.78, "band_gap_eV": 2.44, "gap_is_direct": true, "least_direct_gap_eV": 2.44, "density_g_per_cm3": 1.8, "volume_Å3_per_atom": 9.42, "magnetic_order": "none", "covalent_groups_of_non_metals_per_formula_unit": {"C7H5O7S": 1, "H2O": 2}, "dimensions_of_bonding": 0, "is_polar": false, "nearest_neighbours_Å": {"H–O": 0.97, "H–C": 1.08, "C–O": 1.23, "C–C": 1.38, "O–S": 1.45, "Li–O": 1.87}, "neighbours": {"Li": "4 O at 1.87 to 1.97 Å [LiO₄ tetrahedron, angles 100 to 125°]", "H1, H3, H4, H7 and H9": "1 O at 0.97 to 0.99 Å, facing 1 O at 1.77 to 1.99 Å (O–H···O 147 to 179°)", "H2 and H6": "1 O at 0.98 to 1.00 Å, facing 1 O at 1.63 to 1.75 Å (O–H···O 169°)", "H5 and H8": "1 C at 1.08 Å", "C1 and C6": "1 H at 1.08 Å and 2 C at 1.38 to 1.40 Å (C–C–C 119 to 121°)", "C2": "2 O at 1.23 and 1.33 Å (123° apart) and 1 C at 1.47 Å", "C3 and C5": "1 O at 1.34 to 1.35 Å and 2 C at 1.38 to 1.41 Å", "C4": "3 C (1 at 1.39, 1 at 1.40 and 1 at 1.47 Å)", "C7": "2 C at 1.39 and 1.40 Å (121° apart) and 1 S at 1.76 Å", "O1 and O2": "2 H at 0.97 to 0.98 Å (107 to 108° apart) and 1 Li at 1.94 to 1.97 Å", "O3, O4 and O7": "1 H at 0.98 to 1.00 Å and 1 C at 1.33 to 1.35 Å", "O5": "1 C at 1.23 Å and 1 Li at 1.93 Å", "O6 and O9": "1 S at 1.47 Å", "O8": "1 S at 1.45 Å and 1 Li at 1.87 Å", "S": "3 O (1 at 1.45 and 2 at 1.47 Å) and 1 C at 1.76 Å"}, "lowest_mixture_of_other_formulas": [{"formula": "H2O", "space_group": "R-3", "share_of_atoms": 0.444, "formation_energy_eV_per_atom": -1.067, "structure_is_from": "the Materials Project"}, {"formula": "C", "share_of_atoms": 0.213}, {"formula": "Li2SO4·H2O", "space_group": "P2_1", "share_of_atoms": 0.185, "formation_energy_eV_per_atom": -1.777, "structure_is_from": "the Materials Project"}, {"formula": "CO2", "space_group": "Pa-3", "share_of_atoms": 0.139, "formation_energy_eV_per_atom": -1.384, "structure_is_from": "the Materials Project"}, {"formula": "S", "share_of_atoms": 0.018}], "energy_above_that_mixture_meV_per_atom": 120}, "structure": {"cell": {"a": 6.388, "b": 8.286, "c": 10.566, "alpha": 99.52, "beta": 105.42, "gamma": 103.41}, "sites": [["Li", "2i", 0.1557, 0.4284, 0.2008], ["H", "2i", 0.0712, 0.6044, 0.4306], ["H", "2i", 0.1072, 0.1109, 0.1401], ["H", "2i", 0.126, 0.799, 0.0066], ["H", "2i", 0.117, 0.2488, 0.9742], ["H", "2i", 0.1173, 0.8287, 0.3273], ["H", "2i", 0.1772, 0.4482, 0.7931], ["H", "2i", 0.1806, 0.6062, 0.7279], ["H", "2i", 0.4002, 0.3296, 0.5932], ["H", "2i", 0.4134, 0.9382, 0.8578], ["C", "2i", 0.1889, 0.9095, 0.429], ["C", "2i", 0.224, 0.1636, 0.3318], ["C", "2i", 0.2135, 0.8354, 0.5379], ["C", "2i", 0.2555, 0.087, 0.449], ["C", "2i", 0.3081, 0.9396, 0.6706], ["C", "2i", 0.3482, 0.1919, 0.5791], ["C", "2i", 0.3743, 0.1177, 0.6891], ["O", "2i", 0.0371, 0.2336, 0.0407], ["O", "2i", 0.0809, 0.5055, 0.7397], ["O", "2i", 0.14, 0.0491, 0.2135], ["O", "2i", 0.1533, 0.6658, 0.5258], ["O", "2i", 0.2678, 0.3183, 0.3411], ["O", "2i", 0.2988, 0.3142, 0.8805], ["O", "2i", 0.3265, 0.8566, 0.7705], ["O", "2i", 0.332, 0.6053, 0.1514], ["O", "2i", 0.4336, 0.8472, 0.0548], ["S", "2i", 0.4853, 0.2555, 0.8522]], "relaxed_in": "r²SCAN+rVV10", "before_relaxation": {"source": "a measured one from the Crystallography Open Database", "space_group": "P-1", "cell": {"a": 6.596, "b": 8.486, "c": 10.52, "alpha": 97.89, "beta": 104.35, "gamma": 105.18}, "sites": [["Li", "2i", 0.1465, 0.4322, 0.1974], ["H", "2i", 0.097, 0.6278, 0.451], ["H", "2i", 0.0995, 0.1052, 0.1513], ["H", "2i", 0.1013, 0.783, 0.007], ["H", "2i", 0.11, 0.258, 0.981], ["H", "2i", 0.1317, 0.8495, 0.3421], ["H", "2i", 0.158, 0.457, 0.786], ["H", "2i", 0.16, 0.587, 0.719], ["H", "2i", 0.3804, 0.307, 0.5858], ["H", "2i", 0.401, 0.9261, 0.841], ["C", "2i", 0.1922, 0.9164, 0.4283], ["C", "2i", 0.2157, 0.1678, 0.3284], ["C", "2i", 0.2222, 0.8435, 0.5382], ["C", "2i", 0.2525, 0.09, 0.4463], ["C", "2i", 0.3114, 0.9441, 0.669], ["C", "2i", 0.3415, 0.1913, 0.5741], ["C", "2i", 0.3719, 0.1175, 0.6849], ["O", "2i", 0.0342, 0.2468, 0.0359], ["O", "2i", 0.0793, 0.504, 0.7377], ["O", "2i", 0.1355, 0.058, 0.2121], ["O", "2i", 0.1678, 0.6761, 0.5286], ["O", "2i", 0.2528, 0.3177, 0.3365], ["O", "2i", 0.3043, 0.3107, 0.8716], ["O", "2i", 0.3321, 0.8598, 0.7692], ["O", "2i", 0.3396, 0.6137, 0.1626], ["O", "2i", 0.4461, 0.8457, 0.0605], ["S", "2i", 0.4804, 0.2527, 0.8457]]}}, "measured": ["Measured at 295 K: a = 6.596 Å, b = 8.486 Å, c = 10.520 Å, α = 97.89°, β = 104.35° and γ = 105.18° (Ge et al., CrystEngComm, 2018; COD 7230505). The relaxed volume is 5.3% smaller. In the measured cell, the relaxed fractional coordinates put every atom but H within 0.14 Å of its measured place, and every H within 0.26 Å. A measured place of H is often rough, above all where it was found with X-rays, which hardly see H and put it too near the atom that it is bonded to."], "notes_on_the_results": {"notes": ["DFT reaches this structure both by itself and after a learned potential has taken the relaxation's first steps. No distortion of lower symmetry was looked for, except any that an order of spins or orbitals brings, so the crystal may be unstable against one.", "Its volume ends 5% smaller than in the measured structure from which it began. The calculation leaves out thermal and zero-point expansion.", "Through its 4 O, Li shares a corner with 1 S. Through its 3 O, S shares a corner with 1 Li. That count leaves out C.", "The strongest bonds, judged by their lengths, form separate Li₂H₁₈C₁₄O₁₈S₂ groups, and the shortest contact between those is H–O at 1.75 Å. Between atoms other than H it is O–O at 2.71 Å.", "No moments survive from a start with parallel spins.", "The band gap is direct, at the zone-boundary point k = (0, 0, 0.5). The valence bands are as high at Γ, to within 0.01 eV. Here k is in the reciprocal axes of the conventional cell."]}, "run_times": {"relaxation_and_ground_state": ["The learned potential PET-MAD, first guess at the structure, which DFT may not use (54 atoms): 49 s on 4 vCPUs (Intel Xeon).", "r²SCAN+rVV10 single point, 2 runs (54 atoms, 24 k-points, spin-polarised): 16 to 20 s each on 16 vCPUs (AMD EPYC).", "r²SCAN+rVV10 relaxation, 4 runs (54 atoms): from 15 s (18 k-points, 5 steps) to 49 s (24 k-points, 15 steps) on 16 vCPUs (AMD EPYC), summing to 1.8 min.", "r²SCAN+rVV10 single point with band energies, 2 runs (54 atoms, 24 k-points): 23 s (bands at 17 k-points) and 28 s (bands at 91 k-points) on 16 vCPUs.", "Together these used 55 vCPU-minutes."]}}